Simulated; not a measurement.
{"formula": "C12H16N6O10", "space_group": "P-1", "property": "refractive index and optical absorption", "method": {"name": "r²SCAN+rVV10 by independent particles, moved to HSE06's gap, without excitons, local fields, phonons or spin–orbit coupling", "program": "dft", "known_error": "In our tests on three crystals of molecules or rare-gas atoms the refractive index was 6 to 9% too high, partly because their relaxed cells are denser than the measured ones."}, "notes": ["Local fields, which are strong in a molecule or a molecular ion, would lower the index most along its bonds, and can halve the birefringence, though they hardly changed a carbonate's.", "The onsets rest on HSE06's gap, which is too narrow in such crystals, and leave out excitons, which lower a real edge and so take back much of that error, or reverse it. In our two tests, that gap lay 0.3 and 0.4 eV above the measured edge of absorption.", "Coordinates of k are in the reciprocal axes of the conventional cell.", "The remaining notes are on the crystal's structure and ground state.", "In a crystal of molecules, the gap in r²SCAN+rVV10 was typically 35 to 45% narrower than by G₀W₀ in our tests."], "structure": {"cell": {"a": 5.161, "b": 6.447, "c": 12.209, "alpha": 102.06, "beta": 95.2, "gamma": 110.09}, "sites": [["C", "2i", 0.0159, 0.3861, 0.2134], ["C", "2i", 0.1093, 0.3197, 0.1132], ["C", "2i", 0.1425, 0.4532, 0.7702], ["C", "2i", 0.25, 0.1714, 0.1114], ["C", "2i", 0.2785, 0.0938, 0.2082], ["C", "2i", 0.4194, 0.9295, 0.2212], ["H", "2i", 0.0755, 0.3834, 0.04], ["H", "2i", 0.2097, 0.0869, 0.4326], ["H", "2i", 0.2414, 0.1671, 0.5785], ["H", "2i", 0.2072, 0.8929, 0.5113], ["H", "2i", 0.2053, 0.5508, 0.4418], ["H", "2i", 0.266, 0.601, 0.5734], ["H", "2i", 0.3356, 0.1167, 0.0378], ["H", "2i", 0.3593, 0.2355, 0.8516], ["O", "2i", 0.1825, 0.374, 0.8539], ["O", "2i", 0.2216, 0.4162, 0.6771], ["O", "2i", 0.3049, 0.6727, 0.5105], ["O", "2i", 0.425, 0.8646, 0.3077], ["O", "2i", 0.4692, 0.1308, 0.8665], ["N", "2i", 0.0599, 0.3114, 0.3047], ["N", "2i", 0.1498, 0.0339, 0.5057], ["N", "2i", 0.1843, 0.1646, 0.3014]], "relaxed_in": "r²SCAN+rVV10", "starting_structure": "a measured one from the Crystallography Open Database"}, "values": {"refractive_index_at_long_wavelengths": 1.74, "electronic_permittivity": 3.03, "refractive_index_at_589_nm": 1.77, "refractive_index_at_589_nm_by_polarisation": {"at 51° from a": 1.51, "at 33° from c": 1.87, "at 29° from b": 1.91}, "birefringence_at_long_wavelengths": 0.371, "birefringence_at_589_nm": 0.403, "abbe_number": 30, "onset_of_direct_absorption_at_1_per_μm_eV": 4.52, "onset_above_band_gap_eV": 0.47, "onset_of_direct_absorption_at_10_per_μm_eV": 5.09, "direct_absorption_at_589_nm_per_μm": 0, "efficiency_of_an_ideal_solar_cell_0.5_μm_thick_by_direct_absorption_percent": 0.0}, "ground_state": {"method": "r²SCAN+rVV10", "program": "dft", "energy_above_hull_meV_per_atom": 217, "magnetic_order": "none"}, "notes_on_the_results": {"notes": ["Every transition is moved up by 1.27 eV, which makes the least direct gap 4.14 eV, as in HSE06. The band gap in HSE06 is 4.05 eV, and without phonons nothing is absorbed between the two.", "The transition across r²SCAN+rVV10's least direct gap, at the zone-boundary point k = (0, 0, 0.5), is forbidden or nearly so: its Kane energy 2|p|²/m is under 0.01 eV. The first transition at that point whose mean Kane energy is 1 eV or more lies 1.36 eV higher.", "Direct absorption that is under 1 per μm, but can still matter in a thick piece, begins at the least direct gap of 4.14 eV.", "Some polarisation reaches 1 per μm at 4.35 eV, and at 4.73 eV all of them do, a spread of 0.38 eV. The first polarisation lies at 38° from c and the last at 26° from c, 61° apart.", "Up to 11 eV, the mean ε₂, smoothed by 0.1 eV, has 5 peaks, of which the lowest in energy and the most prominent are 4.5 at 6.2 eV, 0.95 at 8.4 eV, 1.4 at 9.6 eV and 1.5 at 10.3 eV.", "The remaining notes are on the crystal's structure and ground state.", "Its volume ends 5% smaller than in the measured structure from which it began. The calculation leaves out thermal and zero-point expansion."]}, "run_times": {"this_property": ["HSE06 single point with band energies (44 atoms, 30 k-points, bands at 9 k-points): 30 s on 16 vCPUs (AMD EPYC).", "r²SCAN+rVV10 single point with independent-particle optics (44 atoms, 60 k-points, 30-point k-mesh for the optics, 174 bands, k·p interpolation between the k-points): 40 s on 16 vCPUs (Intel Xeon).", "r²SCAN+rVV10 single point with independent-particle optics (44 atoms, 60 k-points, 1 k-point for the optics, 59 empty bands): 22 s on 16 vCPUs (AMD EPYC).", "Together these used 25 vCPU-minutes."]}}